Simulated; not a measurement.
{"series": "direct exchange between the top two layers, as the strain changes (dopant: Sn; crystal: Si; face: (001)-2×1; cover: H)", "what_changes": "the strain", "about": "These values are gathered from the members' own records, and the series may have further members that aren't given here. A pair of members is compared in the methods that have both. The methods disagree on it if two put it in opposite orders, each by more than any stated margin, and it's otherwise too close to tell if one is within that margin. Signs are counted likewise. A percentage is null where the mean size is within the margin. Agreement between methods doesn't show that they're right.", "quantities": [{"quantity": "the barrier from the lowest earlier minimum on the surface to the saddle, in eV", "methods_and_checks": [{"for": ["strained by −3.0% in its plane", "strained by +3.0% in its plane"], "about": "Plane-wave PAW DFT on slabs in the DFT code, with no zero-point terms. A learned potential proposed the structures, r²SCAN+rVV10 converged them, and any other method is a single point on those. This sort of step hasn't been checked against measurements. Where 17 of our saddles' energies from the gas were set against experiments, mostly for small molecules on silicon and metals, r²SCAN+rVV10 was off by 0.38 eV on average (70% of their mean size), and too low in 16. On the same structures the error was 0.30 eV (55%) in rev-vdW-DF2, 0.28 eV (51%) in RPBE. RPBE has no dispersion term, so can put a state that dispersion binds, as it does a large adsorbed molecule, far too high. The methods' agreement is therefore also counted without it."}, {"for": ["strained by −1.5% in its plane", "none", "strained by +1.5% in its plane"], "about": "Plane-wave PAW DFT on slabs in the DFT code, with no zero-point terms. A learned potential proposed the structures, r²SCAN+rVV10 converged them, and any other method is a single point on those. This sort of step hasn't been checked against measurements. Where 17 of our saddles' energies from the gas were set against experiments, mostly for small molecules on silicon and metals, r²SCAN+rVV10 was off by 0.38 eV on average (70% of their mean size), and too low in 16. On the same structures the error was 0.30 eV (55%) in rev-vdW-DF2, 0.28 eV (51%) in RPBE. RPBE has no dispersion term, so can put a state that dispersion binds, as it does a large adsorbed molecule, far too high. The methods' agreement is therefore also counted without it. A value “on a cluster” is a hybrid's on the slab, corrected to the named method on a cluster that is cut from it, and so isn't independent of that hybrid's."}], "members": [{"member": "strained by −3.0% in its plane", "r²SCAN+rVV10": 2.46, "HSE06-D3(BJ)": 2.52, "rev-vdW-DF2": 2.12, "RPBE": 2.15}, {"member": "strained by −1.5% in its plane", "r²SCAN+rVV10": 3.03, "HSE06-D3(BJ)": 3.18, "rev-vdW-DF2": 2.59, "RPBE": 2.53, "ωB97M-V on a cluster": 3.37}, {"member": "none", "r²SCAN+rVV10": 3.11, "HSE06-D3(BJ)": 3.12, "rev-vdW-DF2": 2.77, "RPBE": 2.69, "ωB97M-V on a cluster": 3.45}, {"member": "strained by +1.5% in its plane", "r²SCAN+rVV10": 2.99, "HSE06-D3(BJ)": 2.95, "rev-vdW-DF2": 2.5, "RPBE": 2.47, "ωB97M-V on a cluster": 3.21}, {"member": "strained by +3.0% in its plane", "r²SCAN+rVV10": 3.23, "HSE06-D3(BJ)": 3.24, "rev-vdW-DF2": 2.86, "RPBE": 2.92}], "agreement": {"margin": 0.03, "all methods but RPBE and ωB97M-V on a cluster": {"on_each_member's_sign": {"agree": 5, "disagree": 0}, "on_each_pair's_order": {"agree": 9, "disagree": 1}}, "all methods": {"on_each_member's_sign": {"agree": 5, "disagree": 0}, "on_each_pair's_order": {"agree": 9, "disagree": 1}}, "HSE06-D3(BJ) against r²SCAN+rVV10": {"on_each_member's_sign": {"agree": 5, "disagree": 0}, "on_each_pair's_order": {"agree": 9, "disagree": 1}, "mean_difference": 0.038, "mean_absolute_difference_as_percent_of_the_mean_size": 1.8, "mean_absolute_difference_in_changes_between_members_as_percent_of_their_mean_size": 25.9}, "rev-vdW-DF2 against r²SCAN+rVV10": {"on_each_member's_sign": {"agree": 5, "disagree": 0}, "on_each_pair's_order": {"agree": 10, "disagree": 0}, "mean_difference": -0.396, "mean_absolute_difference_as_percent_of_the_mean_size": 13.4, "mean_absolute_difference_in_changes_between_members_as_percent_of_their_mean_size": 24.1}, "RPBE against r²SCAN+rVV10": {"on_each_member's_sign": {"agree": 5, "disagree": 0}, "on_each_pair's_order": {"agree": 10, "disagree": 0}, "mean_difference": -0.412, "mean_absolute_difference_as_percent_of_the_mean_size": 13.9, "mean_absolute_difference_in_changes_between_members_as_percent_of_their_mean_size": 36.7}, "ωB97M-V on a cluster against r²SCAN+rVV10": {"on_each_member's_sign": {"agree": 3, "disagree": 0}, "on_each_pair's_order": {"agree": 3, "disagree": 0}, "mean_difference": 0.3, "mean_absolute_difference_as_percent_of_the_mean_size": 9.9, "mean_absolute_difference_in_changes_between_members_as_percent_of_their_mean_size": 100.0}}}, {"quantity": "the largest rise on the whole way from the reactants to the products, any desorption included, in eV", "methods_and_checks": [{"for": ["strained by −3.0% in its plane", "strained by +3.0% in its plane"], "about": "Plane-wave PAW DFT on slabs in the DFT code, with no zero-point terms. A learned potential proposed the structures, r²SCAN+rVV10 converged them, and any other method is a single point on those. This sort of step hasn't been checked against measurements. Where 17 of our saddles' energies from the gas were set against experiments, mostly for small molecules on silicon and metals, r²SCAN+rVV10 was off by 0.38 eV on average (70% of their mean size), and too low in 16. On the same structures the error was 0.30 eV (55%) in rev-vdW-DF2, 0.28 eV (51%) in RPBE. RPBE has no dispersion term, so can put a state that dispersion binds, as it does a large adsorbed molecule, far too high. The methods' agreement is therefore also counted without it."}, {"for": ["strained by −1.5% in its plane", "none", "strained by +1.5% in its plane"], "about": "Plane-wave PAW DFT on slabs in the DFT code, with no zero-point terms. A learned potential proposed the structures, r²SCAN+rVV10 converged them, and any other method is a single point on those. This sort of step hasn't been checked against measurements. Where 17 of our saddles' energies from the gas were set against experiments, mostly for small molecules on silicon and metals, r²SCAN+rVV10 was off by 0.38 eV on average (70% of their mean size), and too low in 16. On the same structures the error was 0.30 eV (55%) in rev-vdW-DF2, 0.28 eV (51%) in RPBE. RPBE has no dispersion term, so can put a state that dispersion binds, as it does a large adsorbed molecule, far too high. The methods' agreement is therefore also counted without it. A value “on a cluster” is a hybrid's on the slab, corrected to the named method on a cluster that is cut from it, and so isn't independent of that hybrid's."}], "members": [{"member": "strained by −3.0% in its plane", "r²SCAN+rVV10": 2.46, "HSE06-D3(BJ)": 2.52, "rev-vdW-DF2": 2.12, "RPBE": 2.15}, {"member": "strained by −1.5% in its plane", "r²SCAN+rVV10": 3.03, "HSE06-D3(BJ)": 3.18, "rev-vdW-DF2": 2.59, "RPBE": 2.53, "ωB97M-V on a cluster": 3.37}, {"member": "none", "r²SCAN+rVV10": 3.11, "HSE06-D3(BJ)": 3.12, "rev-vdW-DF2": 2.77, "RPBE": 2.69, "ωB97M-V on a cluster": 3.45}, {"member": "strained by +1.5% in its plane", "r²SCAN+rVV10": 2.99, "HSE06-D3(BJ)": 2.95, "rev-vdW-DF2": 2.5, "RPBE": 2.47, "ωB97M-V on a cluster": 3.21}, {"member": "strained by +3.0% in its plane", "r²SCAN+rVV10": 3.23, "HSE06-D3(BJ)": 3.24, "rev-vdW-DF2": 2.86, "RPBE": 2.92}], "agreement": {"margin": 0.03, "all methods but RPBE and ωB97M-V on a cluster": {"on_each_member's_sign": {"agree": 5, "disagree": 0}, "on_each_pair's_order": {"agree": 9, "disagree": 1}}, "all methods": {"on_each_member's_sign": {"agree": 5, "disagree": 0}, "on_each_pair's_order": {"agree": 9, "disagree": 1}}, "HSE06-D3(BJ) against r²SCAN+rVV10": {"on_each_member's_sign": {"agree": 5, "disagree": 0}, "on_each_pair's_order": {"agree": 9, "disagree": 1}, "mean_difference": 0.038, "mean_absolute_difference_as_percent_of_the_mean_size": 1.8, "mean_absolute_difference_in_changes_between_members_as_percent_of_their_mean_size": 25.9}, "rev-vdW-DF2 against r²SCAN+rVV10": {"on_each_member's_sign": {"agree": 5, "disagree": 0}, "on_each_pair's_order": {"agree": 10, "disagree": 0}, "mean_difference": -0.396, "mean_absolute_difference_as_percent_of_the_mean_size": 13.4, "mean_absolute_difference_in_changes_between_members_as_percent_of_their_mean_size": 24.1}, "RPBE against r²SCAN+rVV10": {"on_each_member's_sign": {"agree": 5, "disagree": 0}, "on_each_pair's_order": {"agree": 10, "disagree": 0}, "mean_difference": -0.412, "mean_absolute_difference_as_percent_of_the_mean_size": 13.9, "mean_absolute_difference_in_changes_between_members_as_percent_of_their_mean_size": 36.7}, "ωB97M-V on a cluster against r²SCAN+rVV10": {"on_each_member's_sign": {"agree": 3, "disagree": 0}, "on_each_pair's_order": {"agree": 3, "disagree": 0}, "mean_difference": 0.3, "mean_absolute_difference_as_percent_of_the_mean_size": 9.9, "mean_absolute_difference_in_changes_between_members_as_percent_of_their_mean_size": 100.0}}}, {"quantity": "the reaction energy, in eV", "methods_and_checks": [{"for": ["strained by −3.0% in its plane", "strained by +3.0% in its plane"], "about": "Plane-wave PAW DFT on slabs in the DFT code, with no zero-point terms. A learned potential proposed the structures, r²SCAN+rVV10 converged them, and any other method is a single point on those. This sort of step hasn't been checked against measurements. Where 17 of our saddles' energies from the gas were set against experiments, mostly for small molecules on silicon and metals, r²SCAN+rVV10 was off by 0.38 eV on average (70% of their mean size), and too low in 16. On the same structures the error was 0.30 eV (55%) in rev-vdW-DF2, 0.28 eV (51%) in RPBE. RPBE has no dispersion term, so can put a state that dispersion binds, as it does a large adsorbed molecule, far too high. The methods' agreement is therefore also counted without it."}, {"for": ["strained by −1.5% in its plane", "none", "strained by +1.5% in its plane"], "about": "Plane-wave PAW DFT on slabs in the DFT code, with no zero-point terms. A learned potential proposed the structures, r²SCAN+rVV10 converged them, and any other method is a single point on those. This sort of step hasn't been checked against measurements. Where 17 of our saddles' energies from the gas were set against experiments, mostly for small molecules on silicon and metals, r²SCAN+rVV10 was off by 0.38 eV on average (70% of their mean size), and too low in 16. On the same structures the error was 0.30 eV (55%) in rev-vdW-DF2, 0.28 eV (51%) in RPBE. RPBE has no dispersion term, so can put a state that dispersion binds, as it does a large adsorbed molecule, far too high. The methods' agreement is therefore also counted without it. A value “on a cluster” is a hybrid's on the slab, corrected to the named method on a cluster that is cut from it, and so isn't independent of that hybrid's."}], "members": [{"member": "strained by −3.0% in its plane", "r²SCAN+rVV10": -0.08, "HSE06-D3(BJ)": -0.07, "rev-vdW-DF2": -0.09, "RPBE": -0.12}, {"member": "strained by −1.5% in its plane", "r²SCAN+rVV10": -0.02, "HSE06-D3(BJ)": -0.01, "rev-vdW-DF2": -0.04, "RPBE": -0.06, "ωB97M-V on a cluster": 0.04}, {"member": "none", "r²SCAN+rVV10": 0.04, "HSE06-D3(BJ)": 0.05, "rev-vdW-DF2": 0.02, "RPBE": -0.01, "ωB97M-V on a cluster": 0.1}, {"member": "strained by +1.5% in its plane", "r²SCAN+rVV10": 0.11, "HSE06-D3(BJ)": 0.11, "rev-vdW-DF2": 0.08, "RPBE": 0.05, "ωB97M-V on a cluster": 0.15}, {"member": "strained by +3.0% in its plane", "r²SCAN+rVV10": 0.16, "HSE06-D3(BJ)": 0.17, "rev-vdW-DF2": 0.14, "RPBE": 0.11}], "agreement": {"margin": 0.03, "all methods but RPBE and ωB97M-V on a cluster": {"on_each_member's_sign": {"agree": 3, "disagree": 0, "too_close_to_tell": 2}, "on_each_pair's_order": {"agree": 10, "disagree": 0}}, "all methods": {"on_each_member's_sign": {"agree": 3, "disagree": 1, "too_close_to_tell": 1}, "on_each_pair's_order": {"agree": 10, "disagree": 0}}, "HSE06-D3(BJ) against r²SCAN+rVV10": {"on_each_member's_sign": {"agree": 4, "disagree": 0, "too_close_to_tell": 1}, "on_each_pair's_order": {"agree": 10, "disagree": 0}, "mean_difference": 0.008, "mean_absolute_difference_as_percent_of_the_mean_size": 9.8, "mean_absolute_difference_in_changes_between_members_as_percent_of_their_mean_size": 3.3}, "rev-vdW-DF2 against r²SCAN+rVV10": {"on_each_member's_sign": {"agree": 3, "disagree": 0, "too_close_to_tell": 2}, "on_each_pair's_order": {"agree": 10, "disagree": 0}, "mean_difference": -0.02, "mean_absolute_difference_as_percent_of_the_mean_size": 24.4, "mean_absolute_difference_in_changes_between_members_as_percent_of_their_mean_size": 6.6}, "RPBE against r²SCAN+rVV10": {"on_each_member's_sign": {"agree": 3, "disagree": 0, "too_close_to_tell": 2}, "on_each_pair's_order": {"agree": 10, "disagree": 0}, "mean_difference": -0.048, "mean_absolute_difference_as_percent_of_the_mean_size": 58.5, "mean_absolute_difference_in_changes_between_members_as_percent_of_their_mean_size": 8.2}, "ωB97M-V on a cluster against r²SCAN+rVV10": {"on_each_member's_sign": {"agree": 2, "disagree": 0, "too_close_to_tell": 1}, "on_each_pair's_order": {"agree": 3, "disagree": 0}, "mean_difference": 0.0533, "mean_absolute_difference_as_percent_of_the_mean_size": 94.1, "mean_absolute_difference_in_changes_between_members_as_percent_of_their_mean_size": 15.4}}}]}